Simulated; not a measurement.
{"formula": "Cu2GeO4", "space_group": "I4_1/amd", "property": "core-level binding energy in X-ray photoemission", "of": {"line": "O 1s"}, "method": {"name": "HSE06 without the valence electrons' spin–orbit coupling, with a core electron taken out of one atom in a supercell of 112 atoms, and the valence electrons relaxed (ΔSCF)", "program": "dft", "known_error": "In our tests without moments, this calculation in HSE06 missed 25 measured lines of B to Ti by 0.45 eV on average, mostly on the low side."}, "notes": ["The spins were started in the crystal's antiferromagnetic order.", "Counted from the valence band's top, an energy tells as much of that top as of the atom's charge, and a spectrum that is counted from the Fermi level would lie higher.", "The energies are the calculation's own, with no measured line to set their scale. In the supercell, the DFT code's search for a lower state of the electrons was off. Satellites, vibrations and surfaces are left out.", "The remaining notes are on the crystal's structure and ground state.", "r²SCAN can choose the wrong magnetic order, or give one to a crystal that really has none."], "caution": "The crystal's structure or ground state is in some doubt; see the notes after the results.", "values": {"binding_energy_from_the_valence_band_top_eV": 527.48, "counted_from": "the valence band's top"}, "structure": {"origin_choice": 2, "cell": {"a": 5.557, "c": 9.805}, "sites": [["Cu", "8c", 0, 0, 0], ["Ge", "4b", 0, 0.25, 0.375], ["O", "16h", 0, 0.0094, 0.73]], "relaxed_in": "r²SCAN", "starting_structure": "a calculated one from the Materials Project"}, "ground_state": {"method": "r²SCAN", "program": "dft", "energy_above_hull_meV_per_atom": 42, "magnetic_order": "antiferromagnetic"}, "notes_on_the_results": {"notes": ["The same calculation in plain r²SCAN gives 529.28 eV. Part of that difference is the core's own, and alike in all of the element's crystals.", "The hole leaves the supercell charged. The DFT code adds 0.37 eV for its periodic images, with the electrons' permittivity of 4.1 to 6.0 that it gives in PBEsol+U.", "The remaining notes are on the crystal's structure and ground state.", "Without a U, the gap in r²SCAN of a compound with moments on an open d shell can be several times too narrow."]}, "run_times": {"this_property": ["HSE06 single point (28 atoms, 32 k-points, spin-polarised): 93 s on 16 vCPUs (AMD EPYC).", "PBEsol+U DFPT permittivity and Born charges with their ground state (28 atoms, 60 k-points, 160-point k-mesh for the field's response in a reduced basis, spin-polarised): 8.9 min on 16 vCPUs (AMD EPYC).", "pydefect, image-charge correction: 2 s on 4 vCPUs (Intel Xeon).", "HSE06 ΔSCF core-level binding energy from a ground state and a core-hole run (112 atoms, 2×2×2 k-mesh, spin-polarised): 2.5 h on 32 vCPUs (AMD EPYC).", "r²SCAN single point (28 atoms, 32 k-points, spin-polarised): 53 s on 4 vCPUs (AMD EPYC).", "r²SCAN ΔSCF core-level binding energy from a ground state and a core-hole run (112 atoms, 2×2×2 k-mesh, spin-polarised): 8.4 min on 16 vCPUs (AMD EPYC).", "Together these used 84 vCPU-hours."]}}